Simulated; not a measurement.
{"material": "amorphous Al₀.₆La₀.₄O₁.₅ on Ge", "family": "amorphous insulators on silicon, germanium and other cubic channels", "design": {"channel": "Ge", "host": "Al", "guest": "La", "share": 0.4, "nitrogen": 0}, "what": "one periodic stack of amorphous Al₀.₆La₀.₄O₁.₅ and Ge(001), with two interfaces", "formula": "Al31La21Ge88O94", "method": "A stack is periodic, with two abrupt interfaces on Ge(001), and has no native oxide, interlayer, hydrogen or fixed charge. The insulator has just enough extra anions to take the electrons of the faces' cut bonds. The insulator was melted and quenched between the faces by the learned potential PET-MAD, with every mass set to 25 u, under restraints that keep the channel whole, its back bonds free of anions, the anions apart and the film unpolarised. Then r²SCAN relaxed it for up to about eight steps at one k-point, with the channel's inner planes held, and lined up the two sides by the potentials at their atoms. The insulator's edges are medians over 6 cells of the glass alone, which PET-MAD quenched and r²SCAN relaxed. They are from PBE0 with 1/ε∞ of exact exchange, in one snapshot of PET-MAD's zero-point and 300 K vibrations. The channel's edges are HSE06's at r²SCAN's lattice, with the valence edge raised as spin–orbit coupling raises r²SCAN's. The code is our DFT code, but for the channel's lattice and spin–orbit shift and the glass's ε∞, which are VASP's.", "check_against_measurements": {"summary": "This method failed its check, against internal photoemission from one group on 12 channels and photoemission from seven groups on silicon. Between channels, a change in the insulator's conduction edge over the channel's valence edge was 0.68 eV off (root mean square), where 0.5 was allowed and predicting no change gives 0.70. A change of insulator was 0.69 eV off for electrons, against 0.64, and 0.87 for holes, against 0.92. Without silica, both were about twice as far off as predicting no change. Against internal photoemission, the conduction edges of insulators other than silica lay 0.5 eV too low on silicon, on average, and 0.5 eV too high on germanium. Barriers for holes were 0.7 eV too high on average, and Al₂O₃'s and HfO₂'s on silicon 0.9 to 2.3 eV too high. Nine of the alloy channels weren't compared, SiGe among them. The channel's gap, which the barrier for electrons subtracts, is unchecked, as are the density, the permittivity and the bonds.", "properties": {}}, "caveats": ["The potential feels no long-range field, and it sets where the ions near the interface end up, and so the interface's dipole. Melting eight pairs again in r²SCAN moved their mean barriers by up to 0.7 eV, and the standard errors leave that out.", "A stack has a gap if r²SCAN gives it over 0.3 eV at its one k-point. The others are averaged in, and the mean is unsound if they are the majority.", "By our own rule, a cell is partly crystallised if its cations' strongest Bragg peak is over half a perfect crystal's. Glassy ones have 0.15 to 0.4 of it, and some lie between.", "The hybrid's gaps of these glasses can miss those of real films by about 2 eV either way. Silica's is 9.9 eV against a measured 8.9 (Afanas'ev and Stesmans, 2000)."], "against_photoemission": "This very pair wasn't compared. In the check's Al₂O₃ on Ge, the insulator's conduction edge over the channel's valence edge is 0.58 eV above one group's measured value, and the barrier for holes is 0.48 eV above what follows from that group's gap of the insulator. This design may miss by another amount.", "this_stack": {"electron_barrier_ev": 2.678, "hole_barrier_ev": 3.032, "r2scan_gap_at_one_k_point_ev": 0.168}, "mean_of_all_stacks": {"electron_barrier_ev": 2.874, "hole_barrier_ev": 2.834, "percent_with_a_gap": 90.0}, "partly_crystallised": false, "strongest_bragg_peak_of_the_cations": 0.214, "mean_atom_of_the_channel_faces": {"bonds_to_insulator_anions": 2.062, "bonds_to_insulator_cations": 0.0, "bonds_along_the_face": 0.0, "share_with_under_four_bonds": 0.062}, "largest_force_left_ev_angstrom": 0.424, "quench_ps": 13.8, "structure_from_learned_potential": {"lattice_angstrom": [[11.361, 0.0, 0.0], [0.0, 11.361, 0.0], [0.0, 0.0, 32.561]], "sites_fractional": [["Ge", 0.9961, 0.9982, 0.4346], ["Ge", 0.2637, 0.2643, 0.4481], ["Ge", 0.9968, 0.4731, 0.4338], ["Ge", 0.2788, 0.7719, 0.4343], ["Ge", 0.4985, 0.9919, 0.4372], ["Ge", 0.7733, 0.2587, 0.423], ["Ge", 0.4829, 0.485, 0.4377], ["Ge", 0.7821, 0.7871, 0.4364], ["Ge", 0.1449, 0.3685, 0.3922], ["Ge", 0.3736, 0.1348, 0.3969], ["Ge", 0.1362, 0.883, 0.393], ["Ge", 0.3832, 0.6275, 0.3919], ["Ge", 0.6222, 0.3814, 0.3916], ["Ge", 0.8897, 0.1224, 0.3846], ["Ge", 0.6339, 0.8803, 0.3922], ["Ge", 0.8828, 0.629, 0.3967], ["Ge", 0.0116, 0.2575, 0.347], ["Ge", 0.2571, 0.0076, 0.3498], ["Ge", 0.006, 0.7529, 0.3512], ["Ge", 0.2542, 0.5054, 0.349], ["Ge", 0.5007, 0.2498, 0.3499], ["Ge", 0.752, 0.0017, 0.347], ["Ge", 0.5069, 0.7533, 0.3495], ["Ge", 0.7539, 0.507, 0.3506], ["Ge", 0.125, 0.125, 0.3053], ["Ge", 0.375, 0.375, 0.3053], ["Ge", 0.125, 0.625, 0.3053], ["Ge", 0.375, 0.875, 0.3053], ["Ge", 0.625, 0.125, 0.3053], ["Ge", 0.875, 0.375, 0.3053], ["Ge", 0.625, 0.625, 0.3053], ["Ge", 0.875, 0.875, 0.3053], ["Ge", 0.0, 0.0, 0.2617], ["Ge", 0.25, 0.25, 0.2617], ["Ge", 0.0, 0.5, 0.2617], ["Ge", 0.25, 0.75, 0.2617], ["Ge", 0.5, 0.0, 0.2617], ["Ge", 0.75, 0.25, 0.2617], ["Ge", 0.5, 0.5, 0.2617], ["Ge", 0.75, 0.75, 0.2617], ["Ge", 0.125, 0.375, 0.2181], ["Ge", 0.375, 0.125, 0.2181], ["Ge", 0.125, 0.875, 0.2181], ["Ge", 0.375, 0.625, 0.2181], ["Ge", 0.625, 0.375, 0.2181], ["Ge", 0.875, 0.125, 0.2181], ["Ge", 0.625, 0.875, 0.2181], ["Ge", 0.875, 0.625, 0.2181], ["Ge", 0.0, 0.25, 0.1745], ["Ge", 0.25, 0.0, 0.1745], ["Ge", 0.0, 0.75, 0.1745], ["Ge", 0.25, 0.5, 0.1745], ["Ge", 0.5, 0.25, 0.1745], ["Ge", 0.75, 0.0, 0.1745], ["Ge", 0.5, 0.75, 0.1745], ["Ge", 0.75, 0.5, 0.1745], ["Ge", 0.125, 0.125, 0.1308], ["Ge", 0.375, 0.375, 0.1308], ["Ge", 0.125, 0.625, 0.1308], ["Ge", 0.375, 0.875, 0.1308], ["Ge", 0.625, 0.125, 0.1308], ["Ge", 0.875, 0.375, 0.1308], ["Ge", 0.625, 0.625, 0.1308], ["Ge", 0.875, 0.875, 0.1308], ["Ge", 0.0005, 0.9949, 0.0827], ["Ge", 0.2528, 0.2472, 0.0862], ["Ge", 0.9946, 0.5016, 0.0883], ["Ge", 0.251, 0.7496, 0.086], ["Ge", 0.4944, 0.0063, 0.0856], ["Ge", 0.7585, 0.2404, 0.0852], ["Ge", 0.5009, 0.4999, 0.0852], ["Ge", 0.7485, 0.754, 0.0844], ["Ge", 0.1107, 0.3644, 0.0477], ["Ge", 0.3679, 0.1236, 0.0376], ["Ge", 0.1439, 0.8827, 0.039], ["Ge", 0.375, 0.6267, 0.0398], ["Ge", 0.6328, 0.3692, 0.0456], ["Ge", 0.8718, 0.1146, 0.0341], ["Ge", 0.6247, 0.8898, 0.0411], ["Ge", 0.877, 0.6247, 0.0422], ["Ge", 0.0223, 0.2291, 0.9948], ["Ge", 0.2567, 0.0111, 0.9801], ["Ge", 0.0309, 0.723, 0.0012], ["Ge", 0.2239, 0.4941, 0.0052], ["Ge", 0.5193, 0.2457, 0.9985], ["Ge", 0.7146, 0.0215, 0.9859], ["Ge", 0.481, 0.7878, 0.997], ["Ge", 0.7437, 0.5012, 0.0011], ["O", 0.6057, 0.7047, 0.8415], ["O", 0.6336, 0.418, 0.6863], ["O", 0.1896, 0.3205, 0.6186], ["O", 0.4011, 0.5116, 0.6102], ["O", 0.7929, 0.2751, 0.6363], ["O", 0.3952, 0.8754, 0.4537], ["Al", 0.1551, 0.4866, 0.7218], ["Al", 0.8492, 0.5155, 0.5751], ["Al", 0.0321, 0.887, 0.9273], ["O", 0.1276, 0.6022, 0.9788], ["O", 0.2669, 0.4165, 0.5382], ["O", 0.9568, 0.7455, 0.7204], ["O", 0.81, 0.5277, 0.6286], ["Al", 0.7225, 0.7618, 0.5352], ["O", 0.6233, 0.1519, 0.9703], ["La", 0.2644, 0.717, 0.9218], ["O", 0.6128, 0.1552, 0.6062], ["Al", 0.372, 0.4082, 0.9347], ["O", 0.4976, 0.3343, 0.9528], ["Al", 0.085, 0.7513, 0.7506], ["O", 0.7435, 0.1151, 0.869], ["O", 0.9353, 0.9989, 0.9214], ["Al", 0.4778, 0.9573, 0.7836], ["O", 0.6016, 0.9122, 0.6545], ["O", 0.0792, 0.8375, 0.8767], ["Al", 0.9713, 0.771, 0.8473], ["O", 0.9555, 0.2245, 0.7159], ["O", 0.1181, 0.0717, 0.6617], ["La", 0.7448, 0.2624, 0.7434], ["O", 0.1585, 0.8876, 0.7474], ["La", 0.3777, 0.7379, 0.7208], ["O", 0.6884, 0.112, 0.6943], ["O", 0.9992, 0.5536, 0.5776], ["O", 0.1761, 0.9139, 0.9439], ["O", 0.9151, 0.2941, 0.793], ["O", 0.2814, 0.4122, 0.7086], ["Al", 0.4539, 0.8945, 0.6401], ["O", 0.5204, 0.9311, 0.7334], ["Al", 0.8035, 0.7516, 0.7318], ["O", 0.6446, 0.1545, 0.7854], ["La", 0.2278, 0.4743, 0.8334], ["O", 0.4572, 0.739, 0.6338], ["Al", 0.2399, 0.2902, 0.5691], ["O", 0.1606, 0.1864, 0.7637], ["Al", 0.7524, 0.7566, 0.8335], ["O", 0.5144, 0.7568, 0.9429], ["La", 0.4767, 0.4316, 0.5444], ["O", 0.3822, 0.8973, 0.9755], ["O", 0.3575, 0.0548, 0.7785], ["La", 0.4936, 0.9843, 0.9139], ["La", 0.9558, 0.9713, 0.691], ["Al", 0.6419, 0.9657, 0.7037], ["O", 0.085, 0.4301, 0.7668], ["O", 0.2285, 0.0966, 0.8447], ["O", 0.2165, 0.7057, 0.4762], ["O", 0.866, 0.6583, 0.8559], ["O", 0.0351, 0.4694, 0.4859], ["Al", 0.8566, 0.0001, 0.5768], ["O", 0.0514, 0.7288, 0.803], ["O", 0.8854, 0.358, 0.4417], ["Al", 0.4558, 0.1337, 0.6081], ["Al", 0.6471, 0.5433, 0.7203], ["O", 0.343, 0.3583, 0.8848], ["O", 0.6252, 0.595, 0.9881], ["Al", 0.5496, 0.6059, 0.9426], ["O", 0.7728, 0.8973, 0.7184], ["O", 0.0413, 0.0742, 0.4794], ["Al", 0.6976, 0.2696, 0.574], ["O", 0.2033, 0.6953, 0.6208], ["La", 0.9891, 0.4859, 0.9184], ["La", 0.6871, 0.3257, 0.9062], ["Al", 0.2732, 0.1717, 0.8005], ["O", 0.131, 0.1259, 0.9773], ["Al", 0.7147, 0.4108, 0.641], ["Al", 0.1124, 0.0539, 0.5291], ["La", 0.1554, 0.1813, 0.9054], ["O", 0.7994, 0.8612, 0.5669], ["O", 0.1317, 0.2068, 0.5409], ["O", 0.3852, 0.3679, 0.4511], ["Al", 0.6261, 0.1028, 0.8348], ["O", 0.5625, 0.031, 0.4859], ["O", 0.005, 0.8442, 0.6417], ["La", 0.0164, 0.637, 0.6462], ["O", 0.3284, 0.9031, 0.6716], ["Al", 0.4542, 0.7554, 0.8375], ["La", 0.0239, 0.2801, 0.6495], ["La", 0.406, 0.3756, 0.6602], ["La", 0.1684, 0.9187, 0.6117], ["O", 0.7264, 0.6618, 0.6969], ["Al", 0.3491, 0.6546, 0.6071], ["O", 0.367, 0.8367, 0.8723], ["O", 0.6077, 0.263, 0.5283], ["O", 0.5623, 0.9592, 0.8289], ["O", 0.242, 0.3961, 0.9623], ["O", 0.1498, 0.5845, 0.8847], ["La", 0.2129, 0.9105, 0.8217], ["O", 0.4, 0.8168, 0.7912], ["O", 0.9836, 0.7553, 0.9502], ["O", 0.6197, 0.5362, 0.9022], ["O", 0.5193, 0.1765, 0.866], ["O", 0.7674, 0.1787, 0.4692], ["O", 0.3298, 0.091, 0.9373], ["La", 0.281, 0.0751, 0.7066], ["O", 0.4198, 0.9828, 0.5971], ["O", 0.4014, 0.5589, 0.9364], ["Al", 0.7249, 0.1339, 0.6431], ["O", 0.4078, 0.6051, 0.843], ["O", 0.8496, 0.8818, 0.8457], ["La", 0.8861, 0.5179, 0.8002], ["O", 0.8019, 0.4435, 0.9545], ["O", 0.3417, 0.6867, 0.5541], ["O", 0.8503, 0.385, 0.8661], ["O", 0.7145, 0.7593, 0.4822], ["O", 0.4084, 0.1619, 0.6592], ["O", 0.621, 0.3928, 0.5984], ["O", 0.7395, 0.4727, 0.7577], ["O", 0.977, 0.1285, 0.8556], ["O", 0.1818, 0.6407, 0.7309], ["La", 0.9471, 0.274, 0.5106], ["O", 0.0507, 0.4656, 0.6822], ["La", 0.4142, 0.861, 0.5316], ["Al", 0.5514, 0.5509, 0.8548], ["O", 0.6817, 0.95, 0.9402], ["O", 0.505, 0.5988, 0.7263], ["Al", 0.8697, 0.0274, 0.8745], ["O", 0.8285, 0.3658, 0.5574], ["O", 0.892, 0.8913, 0.4506], ["O", 0.5655, 0.4028, 0.8411], ["O", 0.7814, 0.7129, 0.7827], ["O", 0.2267, 0.9576, 0.5392], ["O", 0.7792, 0.1199, 0.5478], ["Al", 0.0369, 0.2774, 0.7588], ["Al", 0.6661, 0.1349, 0.5073], ["O", 0.5294, 0.5364, 0.484], ["O", 0.7582, 0.6256, 0.5569], ["O", 0.8406, 0.0395, 0.6298], ["O", 0.3477, 0.3023, 0.8078], ["Al", 0.9472, 0.2751, 0.846], ["O", 0.5838, 0.7831, 0.5587], ["O", 0.3861, 0.2378, 0.5765], ["La", 0.1629, 0.585, 0.5333], ["La", 0.6741, 0.7281, 0.622], ["Al", 0.4483, 0.3032, 0.8486], ["O", 0.0029, 0.2949, 0.9453], ["O", 0.0806, 0.3501, 0.8605], ["O", 0.0069, 0.0125, 0.5655]]}, "structure_after_r2scan": {"lattice_angstrom": [[11.361, 0.0, 0.0], [0.0, 11.361, 0.0], [0.0, 0.0, 32.561]], "sites_fractional": [["Ge", 0.9913, 0.0005, 0.4382], ["Ge", 0.2685, 0.266, 0.4543], ["Ge", 0.9922, 0.4751, 0.4342], ["Ge", 0.2845, 0.7771, 0.4373], ["Ge", 0.5006, 0.9978, 0.4388], ["Ge", 0.7719, 0.2601, 0.424], ["Ge", 0.4828, 0.4876, 0.4399], ["Ge", 0.7796, 0.7911, 0.4393], ["Ge", 0.1461, 0.3655, 0.3943], ["Ge", 0.3722, 0.1386, 0.3972], ["Ge", 0.1344, 0.8846, 0.3961], ["Ge", 0.3812, 0.6279, 0.3934], ["Ge", 0.6199, 0.382, 0.3928], ["Ge", 0.8892, 0.123, 0.386], ["Ge", 0.6335, 0.8828, 0.3927], ["Ge", 0.8798, 0.6329, 0.3967], ["Ge", 0.0122, 0.2583, 0.3481], ["Ge", 0.2569, 0.0074, 0.3512], ["Ge", 0.0065, 0.7548, 0.3519], ["Ge", 0.2518, 0.504, 0.3502], ["Ge", 0.4998, 0.25, 0.3503], ["Ge", 0.7527, 0.0023, 0.3476], ["Ge", 0.506, 0.7534, 0.3503], ["Ge", 0.7528, 0.5065, 0.3513], ["Ge", 0.125, 0.125, 0.3053], ["Ge", 0.375, 0.375, 0.3053], ["Ge", 0.125, 0.625, 0.3053], ["Ge", 0.375, 0.875, 0.3053], ["Ge", 0.625, 0.125, 0.3053], ["Ge", 0.875, 0.375, 0.3053], ["Ge", 0.625, 0.625, 0.3053], ["Ge", 0.875, 0.875, 0.3053], ["Ge", 0.0, 0.0, 0.2617], ["Ge", 0.25, 0.25, 0.2617], ["Ge", 0.0, 0.5, 0.2617], ["Ge", 0.25, 0.75, 0.2617], ["Ge", 0.5, 0.0, 0.2617], ["Ge", 0.75, 0.25, 0.2617], ["Ge", 0.5, 0.5, 0.2617], ["Ge", 0.75, 0.75, 0.2617], ["Ge", 0.125, 0.375, 0.2181], ["Ge", 0.375, 0.125, 0.2181], ["Ge", 0.125, 0.875, 0.2181], ["Ge", 0.375, 0.625, 0.2181], ["Ge", 0.625, 0.375, 0.2181], ["Ge", 0.875, 0.125, 0.2181], ["Ge", 0.625, 0.875, 0.2181], ["Ge", 0.875, 0.625, 0.2181], ["Ge", 0.0, 0.25, 0.1745], ["Ge", 0.25, 0.0, 0.1745], ["Ge", 0.0, 0.75, 0.1745], ["Ge", 0.25, 0.5, 0.1745], ["Ge", 0.5, 0.25, 0.1745], ["Ge", 0.75, 0.0, 0.1745], ["Ge", 0.5, 0.75, 0.1745], ["Ge", 0.75, 0.5, 0.1745], ["Ge", 0.125, 0.125, 0.1308], ["Ge", 0.375, 0.375, 0.1308], ["Ge", 0.125, 0.625, 0.1308], ["Ge", 0.375, 0.875, 0.1308], ["Ge", 0.625, 0.125, 0.1308], ["Ge", 0.875, 0.375, 0.1308], ["Ge", 0.625, 0.625, 0.1308], ["Ge", 0.875, 0.875, 0.1308], ["Ge", 0.997, 0.9973, 0.0837], ["Ge", 0.2511, 0.2484, 0.0876], ["Ge", 0.9912, 0.5022, 0.0894], ["Ge", 0.2483, 0.7512, 0.0867], ["Ge", 0.4909, 0.0076, 0.0864], ["Ge", 0.755, 0.2422, 0.0866], ["Ge", 0.4974, 0.5036, 0.0869], ["Ge", 0.7479, 0.7527, 0.0857], ["Ge", 0.107, 0.3642, 0.05], ["Ge", 0.3573, 0.1203, 0.0384], ["Ge", 0.1352, 0.8807, 0.0403], ["Ge", 0.3704, 0.6261, 0.041], ["Ge", 0.6245, 0.3698, 0.0486], ["Ge", 0.8646, 0.1148, 0.0356], ["Ge", 0.6169, 0.8816, 0.044], ["Ge", 0.8694, 0.6194, 0.0427], ["Ge", 0.019, 0.2261, 0.9986], ["Ge", 0.2432, 0.0003, 0.9825], ["Ge", 0.0227, 0.7214, 0.0037], ["Ge", 0.217, 0.4975, 0.0088], ["Ge", 0.5084, 0.2454, 0.0034], ["Ge", 0.6971, 0.0185, 0.9916], ["Ge", 0.4723, 0.7859, 0.9995], ["Ge", 0.731, 0.4968, 0.0027], ["O", 0.5861, 0.6951, 0.8439], ["O", 0.6182, 0.4112, 0.6853], ["O", 0.1887, 0.3351, 0.6199], ["O", 0.4066, 0.5317, 0.6053], ["O", 0.7859, 0.2754, 0.639], ["O", 0.3965, 0.8849, 0.4546], ["Al", 0.1436, 0.4569, 0.7234], ["Al", 0.8459, 0.5238, 0.5784], ["Al", 0.0243, 0.873, 0.9277], ["O", 0.1252, 0.6079, 0.9825], ["O", 0.2582, 0.4258, 0.5393], ["O", 0.9287, 0.6779, 0.7271], ["O", 0.8032, 0.5306, 0.632], ["Al", 0.7059, 0.7629, 0.5371], ["O", 0.6182, 0.1548, 0.9785], ["La", 0.25, 0.698, 0.9184], ["O", 0.6122, 0.1557, 0.6069], ["Al", 0.3566, 0.3987, 0.9375], ["O", 0.483, 0.3275, 0.957], ["Al", 0.061, 0.7144, 0.7527], ["O", 0.7208, 0.0893, 0.8725], ["O", 0.9424, 0.9966, 0.9187], ["Al", 0.4607, 0.9443, 0.782], ["O", 0.6017, 0.9176, 0.6548], ["O", 0.067, 0.8148, 0.8783], ["Al", 0.9562, 0.7472, 0.8498], ["O", 0.9425, 0.2096, 0.7157], ["O", 0.1167, 0.0819, 0.6617], ["La", 0.7203, 0.2597, 0.7435], ["O", 0.1177, 0.8568, 0.7482], ["La", 0.3408, 0.7318, 0.7127], ["O", 0.6884, 0.1043, 0.6965], ["O", 0.9963, 0.5669, 0.5811], ["O", 0.1672, 0.893, 0.9474], ["O", 0.891, 0.2909, 0.792], ["O", 0.2506, 0.353, 0.7094], ["Al", 0.4507, 0.9105, 0.6436], ["O", 0.5295, 0.9218, 0.7361], ["Al", 0.7823, 0.7366, 0.7319], ["O", 0.6284, 0.1586, 0.7895], ["La", 0.2054, 0.4554, 0.8339], ["O", 0.4476, 0.7543, 0.639], ["Al", 0.2324, 0.2995, 0.5702], ["O", 0.1343, 0.1641, 0.7677], ["Al", 0.7343, 0.7424, 0.8354], ["O", 0.4969, 0.7516, 0.9458], ["La", 0.4768, 0.4284, 0.5438], ["O", 0.3841, 0.9073, 0.9827], ["O", 0.338, 0.041, 0.7763], ["La", 0.4725, 0.9748, 0.9138], ["La", 0.9602, 0.9799, 0.6958], ["Al", 0.6463, 0.9561, 0.7049], ["O", 0.0723, 0.4095, 0.7692], ["O", 0.2103, 0.0706, 0.846], ["O", 0.2463, 0.7242, 0.4853], ["O", 0.8461, 0.6372, 0.8556], ["O", 0.027, 0.4809, 0.4867], ["Al", 0.8496, 0.0004, 0.5785], ["O", 0.0337, 0.6977, 0.806], ["O", 0.8805, 0.3631, 0.4428], ["Al", 0.4544, 0.1464, 0.6077], ["Al", 0.6091, 0.5366, 0.7183], ["O", 0.3253, 0.3488, 0.8881], ["O", 0.6133, 0.5921, 0.9904], ["Al", 0.5351, 0.6008, 0.9449], ["O", 0.7801, 0.8845, 0.7172], ["O", 0.035, 0.0799, 0.4828], ["Al", 0.6984, 0.2706, 0.5758], ["O", 0.224, 0.6706, 0.6501], ["La", 0.9629, 0.4673, 0.916], ["La", 0.6627, 0.3144, 0.9075], ["Al", 0.2521, 0.15, 0.8023], ["O", 0.113, 0.11, 0.9815], ["Al", 0.7077, 0.411, 0.6419], ["Al", 0.1025, 0.0615, 0.5328], ["La", 0.1196, 0.1503, 0.9054], ["O", 0.7771, 0.8681, 0.5687], ["O", 0.1148, 0.2147, 0.5469], ["O", 0.3874, 0.3718, 0.4574], ["Al", 0.6072, 0.0921, 0.8364], ["O", 0.562, 0.0357, 0.4878], ["O", 0.0173, 0.8396, 0.6507], ["La", 0.0172, 0.6297, 0.652], ["O", 0.3258, 0.9281, 0.6753], ["Al", 0.4358, 0.7467, 0.8368], ["La", 0.0168, 0.2742, 0.6477], ["La", 0.3888, 0.3983, 0.6596], ["La", 0.1692, 0.9214, 0.614], ["O", 0.6836, 0.6629, 0.6994], ["Al", 0.34, 0.6661, 0.6142], ["O", 0.3509, 0.8275, 0.8726], ["O", 0.61, 0.2652, 0.5297], ["O", 0.5372, 0.953, 0.8293], ["O", 0.2359, 0.3915, 0.9696], ["O", 0.1278, 0.5649, 0.8862], ["La", 0.1924, 0.8901, 0.8173], ["O", 0.3814, 0.8045, 0.7899], ["O", 0.9635, 0.7541, 0.9547], ["O", 0.6031, 0.5294, 0.9047], ["O", 0.504, 0.1674, 0.8699], ["O", 0.7677, 0.182, 0.4708], ["O", 0.3076, 0.079, 0.9387], ["La", 0.2791, 0.1175, 0.7046], ["O", 0.4156, 0.9949, 0.6], ["O", 0.388, 0.5499, 0.94], ["Al", 0.7215, 0.1312, 0.6448], ["O", 0.3856, 0.5985, 0.8469], ["O", 0.8364, 0.8616, 0.8504], ["La", 0.8666, 0.5201, 0.792], ["O", 0.7843, 0.4309, 0.9574], ["O", 0.2783, 0.7373, 0.5714], ["O", 0.8287, 0.3615, 0.8708], ["O", 0.706, 0.7635, 0.484], ["O", 0.4142, 0.1894, 0.6585], ["O", 0.6182, 0.3941, 0.5985], ["O", 0.7014, 0.4751, 0.7583], ["O", 0.9505, 0.1164, 0.852], ["O", 0.1689, 0.6102, 0.7359], ["La", 0.939, 0.2815, 0.5115], ["O", 0.0362, 0.4505, 0.6846], ["La", 0.396, 0.8673, 0.533], ["Al", 0.5301, 0.5427, 0.8578], ["O", 0.6631, 0.9488, 0.9461], ["O", 0.4567, 0.568, 0.715], ["Al", 0.8537, 0.0122, 0.8743], ["O", 0.8319, 0.3716, 0.5615], ["O", 0.8899, 0.8927, 0.4557], ["O", 0.54, 0.3939, 0.8454], ["O", 0.7588, 0.712, 0.7841], ["O", 0.2257, 0.9791, 0.5428], ["O", 0.7806, 0.1259, 0.5498], ["Al", 0.0168, 0.2612, 0.7596], ["Al", 0.6676, 0.1369, 0.5088], ["O", 0.53, 0.5437, 0.4857], ["O", 0.752, 0.6302, 0.5594], ["O", 0.8414, 0.0424, 0.6315], ["O", 0.325, 0.2811, 0.8114], ["Al", 0.9234, 0.2644, 0.8443], ["O", 0.5622, 0.7728, 0.559], ["O", 0.3793, 0.246, 0.5756], ["La", 0.1533, 0.5912, 0.5333], ["La", 0.6567, 0.727, 0.6235], ["Al", 0.4267, 0.29, 0.8516], ["O", 0.9981, 0.2887, 0.9493], ["O", 0.0582, 0.3313, 0.8617], ["O", 0.0015, 0.0026, 0.5679]]}, "definitions": "The barrier for holes is the channel's valence edge less the insulator's, and that for electrons is the insulator's conduction edge less the channel's. By our own rule, the glass's valence edge passes over one filled level for every 20 anions, which in oxides usually puts it 0.2 to 0.7 eV under the highest, and with nitrogen can put it further. Its conduction edge passes over up to as many empty levels that are spread over fewer than ten atoms.", "run_times": ["r²SCAN and HSE06 on the channel's crystal in our DFT code (8 atoms): 44 s on 16 vCPUs (Intel Xeon).", "melt, quench and vibrations of the glass with PET-MAD, 6 runs (105 atoms): 1,071 to 1,302 s each on 4 vCPUs (Intel Xeon).", "r²SCAN relaxation of the glass in our DFT code, 6 runs (105 atoms): 210 to 512 s each on 16 vCPUs (AMD EPYC, Intel Xeon).", "levels of the glass in our DFT code, once with HSE06 and twice with dielectric-dependent PBE0, 6 runs (105 atoms): 208 to 375 s each on 16 vCPUs (AMD EPYC).", "melt and quench of the insulator on the channel with PET-MAD, 10 runs (234 atoms): 540 to 1,169 s each on 16 vCPUs (AMD EPYC, Intel Xeon).", "r²SCAN relaxation of the stack in our DFT code, 10 runs (234 atoms): 263 to 617 s each on 16 vCPUs (AMD EPYC, Intel Xeon)."]}